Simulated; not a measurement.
{"formula": "Al2SiTe6", "space_group": "C2/c", "property": "Bader charges", "method": {"name": "r²SCAN+rVV10, with Bader's analysis of the density", "program": "our DFT code", "known_error": "In our tests on over 100 crystals, our DFT code's and VASP's mean charges of an element differed by 0.01 e in the median, and by about 0.3 e at most, in perchlorates, where our DFT code's match a calculation with all the electrons."}, "notes": ["Sites are numbered by element in the order of the structure's list, and are given only where an element's atoms differ by 0.05 e or more.", "A Bader charge is not an oxidation state: in a salt it's usually smaller, and in an alloy it also counts how the atoms share the space.", "Our own script averages the atoms' charges, and gives any maximum of the density on a bond between two like atoms of a non-metal or metalloid to those atoms.", "The values leave out spin–orbit coupling.", "The remaining notes are on the crystal's structure and ground state.", "The gap in r²SCAN+rVV10 is typically 20 to 30% too narrow, by our tests."], "structure": {"cell": {"a": 13.654, "b": 12.999, "c": 8.544, "beta": 119.44}, "sites": [["Al", "8f", 0.2101, 0.1263, -0.0029], ["Si", "4e", 0, 0.6319, 0.25], ["Te", "8f", 0.0829, 0.0635, 0.1273], ["Te", "8f", 0.1317, 0.4663, 0.0286], ["Te", "8f", 0.144, 0.2539, 0.7176]], "relaxed_in": "r²SCAN+rVV10", "starting_structure": "a calculated one from the Alexandria database"}, "values": {"mean_charges_e": {"Al": 1.93, "Si": 0.77, "Te": -0.77}, "charges_of_unlike_sites_e": {"Te1": -0.61, "Te2": -0.78, "Te3": -0.93}, "mean_basin_volumes_Å3": {"Al": 8.9, "Si": 16.4, "Te": 45.3}}, "ground_state": {"method": "r²SCAN+rVV10", "program": "our DFT code", "energy_above_hull_meV_per_atom": 119, "magnetic_order": "none"}, "notes_on_the_results": {"notes": ["The basins leave out 7% of the cell, where the density is under 0.001 electrons per bohr³."]}, "run_times": {"this_property": ["Our DFT code, r²SCAN+rVV10 single point with Bader charges (18 atoms, 75 k-points): 23 s on 16 vCPUs (AMD EPYC)."]}}